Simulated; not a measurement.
{"series": "Cu adatoms on Cu(100), under strain", "what_changes": "the biaxial strain", "about": "These values are gathered from the members' own records, and the series may have further members that aren't given here. A pair of members is compared in the methods that have both. The methods disagree on it if two put it in opposite orders, each by more than any stated margin, and it's otherwise too close to tell if one is within that margin. Signs are counted likewise. A percentage is null where the mean size is within the margin. Agreement between methods doesn't show that they're right.", "quantities": [{"quantity": "barrier for hopping, in the easiest direction, in eV", "methods_and_checks": [{"for": ["3% of biaxial compression", "1.5% of biaxial compression", "1.5% of biaxial tension", "3% of biaxial tension"], "about": "Plane-wave PAW in the DFT code. Sites and paths were searched on a learned potential that was corrected to each member's first method, and were converged in every semilocal one, while any hybrid's values are single points. A barrier for hopping is the highest saddle on the lowest route that was found from the adatom's lowest site to a copy of it, less that site's energy. On flat faces, mostly of metals, r²SCAN+rVV10's barriers have a median error of 26% against 87 measurements, which misses our mark of 20%. No strained, capped, alloyed or partly covered metal was among them."}, {"for": ["no strain"], "about": "Plane-wave PAW in the DFT code. Sites and paths were searched on a learned potential that was corrected to each member's first method, and were converged in every semilocal one, while any hybrid's values are single points. A barrier for hopping is the highest saddle on the lowest route that was found from the adatom's lowest site to a copy of it, less that site's energy. On flat faces, mostly of metals, r²SCAN+rVV10's barriers have a median error of 26% against 87 measurements, which misses our mark of 20%."}], "members": [{"member": "3% of biaxial compression", "r²SCAN+rVV10": 0.54, "PBEsol": 0.548, "RPBE": 0.444}, {"member": "1.5% of biaxial compression", "r²SCAN+rVV10": 0.578, "PBEsol": 0.586, "RPBE": 0.477}, {"member": "no strain", "r²SCAN+rVV10": 0.624, "PBEsol": 0.63, "RPBE": 0.514}, {"member": "1.5% of biaxial tension", "r²SCAN+rVV10": 0.658, "PBEsol": 0.666, "RPBE": 0.542}, {"member": "3% of biaxial tension", "r²SCAN+rVV10": 0.687, "PBEsol": 0.695, "RPBE": 0.56}], "agreement": {"margin": 0.02, "all methods": {"on_each_member's_sign": {"agree": 5, "disagree": 0}, "on_each_pair's_order": {"agree": 9, "disagree": 0, "too_close_to_tell": 1}}, "PBEsol against r²SCAN+rVV10": {"on_each_member's_sign": {"agree": 5, "disagree": 0}, "on_each_pair's_order": {"agree": 10, "disagree": 0}, "mean_difference": 0.0076, "mean_absolute_difference_as_percent_of_the_mean_size": 1.2, "mean_absolute_difference_in_changes_between_members_as_percent_of_their_mean_size": 1.1}, "RPBE against r²SCAN+rVV10": {"on_each_member's_sign": {"agree": 5, "disagree": 0}, "on_each_pair's_order": {"agree": 9, "disagree": 0, "too_close_to_tell": 1}, "mean_difference": -0.11, "mean_absolute_difference_as_percent_of_the_mean_size": 17.8, "mean_absolute_difference_in_changes_between_members_as_percent_of_their_mean_size": 20.6}}}, {"quantity": "adsorption energy, in eV", "methods_and_checks": ["Plane-wave PAW in the DFT code. Sites and paths were searched on a learned potential that was corrected to each member's first method, and were converged in every semilocal one, while any hybrid's values are single points. An adsorption energy is from the clean slab and the free atom, and is negative where the atom binds. Against 26 measured adsorption energies of metal atoms, nearly all on metals, r²SCAN+rVV10's median error is 26% (0.53 eV; always guessing the measured median gives 15%), and it binds too strongly in 21. That misses our mark of 10%."], "members": [{"member": "3% of biaxial compression", "r²SCAN+rVV10": -3.392, "PBEsol": -3.337, "RPBE": -2.495}, {"member": "1.5% of biaxial compression", "r²SCAN+rVV10": -3.402, "PBEsol": -3.35, "RPBE": -2.477}, {"member": "no strain", "r²SCAN+rVV10": -3.412, "PBEsol": -3.362, "RPBE": -2.49}, {"member": "1.5% of biaxial tension", "r²SCAN+rVV10": -3.454, "PBEsol": -3.404, "RPBE": -2.528}, {"member": "3% of biaxial tension", "r²SCAN+rVV10": -3.474, "PBEsol": -3.426, "RPBE": -2.551}], "agreement": {"margin": 0.02, "all methods": {"on_each_member's_sign": {"agree": 5, "disagree": 0}, "on_each_pair's_order": {"agree": 6, "disagree": 0, "too_close_to_tell": 4}}, "PBEsol against r²SCAN+rVV10": {"on_each_member's_sign": {"agree": 5, "disagree": 0}, "on_each_pair's_order": {"agree": 6, "disagree": 0, "too_close_to_tell": 4}, "mean_difference": 0.051, "mean_absolute_difference_as_percent_of_the_mean_size": 1.5, "mean_absolute_difference_in_changes_between_members_as_percent_of_their_mean_size": 7.4}, "RPBE against r²SCAN+rVV10": {"on_each_member's_sign": {"agree": 5, "disagree": 0}, "on_each_pair's_order": {"agree": 6, "disagree": 0, "too_close_to_tell": 4}, "mean_difference": 0.919, "mean_absolute_difference_as_percent_of_the_mean_size": 26.8, "mean_absolute_difference_in_changes_between_members_as_percent_of_their_mean_size": 28.2}}}, {"quantity": "barrier for exchange with a surface atom, in eV", "methods_and_checks": [{"for": ["1.5% of biaxial compression", "1.5% of biaxial tension", "3% of biaxial tension"], "about": "Plane-wave PAW in the DFT code. Sites and paths were searched on a learned potential that was corrected to each member's first method, and were converged in every semilocal one, while any hybrid's values are single points. In an exchange the adatom takes a surface atom's place, and that atom becomes the adatom. On flat faces, mostly of metals, r²SCAN+rVV10's barriers have a median error of 26% against 87 measurements, which misses our mark of 20%. No strained, capped, alloyed or partly covered metal was among them."}, {"for": ["no strain"], "about": "Plane-wave PAW in the DFT code. Sites and paths were searched on a learned potential that was corrected to each member's first method, and were converged in every semilocal one, while any hybrid's values are single points. In an exchange the adatom takes a surface atom's place, and that atom becomes the adatom. On flat faces, mostly of metals, r²SCAN+rVV10's barriers have a median error of 26% against 87 measurements, which misses our mark of 20%."}], "members": [{"member": "1.5% of biaxial compression", "r²SCAN+rVV10": 1.07, "PBEsol": 1.077, "RPBE": 0.897}, {"member": "no strain", "r²SCAN+rVV10": 0.918, "PBEsol": 0.918, "RPBE": 0.77}, {"member": "1.5% of biaxial tension", "r²SCAN+rVV10": 0.759, "PBEsol": 0.756, "RPBE": 0.639}, {"member": "3% of biaxial tension", "r²SCAN+rVV10": 0.623, "PBEsol": 0.613, "RPBE": 0.528}], "agreement": {"margin": 0.02, "all methods": {"on_each_member's_sign": {"agree": 4, "disagree": 0}, "on_each_pair's_order": {"agree": 6, "disagree": 0}}, "PBEsol against r²SCAN+rVV10": {"on_each_member's_sign": {"agree": 4, "disagree": 0}, "on_each_pair's_order": {"agree": 6, "disagree": 0}, "mean_difference": -0.0015, "mean_absolute_difference_as_percent_of_the_mean_size": 0.6, "mean_absolute_difference_in_changes_between_members_as_percent_of_their_mean_size": 3.6}, "RPBE against r²SCAN+rVV10": {"on_each_member's_sign": {"agree": 4, "disagree": 0}, "on_each_pair's_order": {"agree": 6, "disagree": 0}, "mean_difference": -0.134, "mean_absolute_difference_as_percent_of_the_mean_size": 15.9, "mean_absolute_difference_in_changes_between_members_as_percent_of_their_mean_size": 17.5}}}]}